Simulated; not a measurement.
{"formula": "La3ZnSn2", "space_group": "Pnma", "property": "relaxed structure and formation energy", "method": {"name": "r²SCAN", "program": "dft", "known_error": "On alloys and other crystals with few anions or none in our tests, it missed measured formation enthalpies by 0.05 eV per atom and volumes by 1.5% on average. Its competing phases and elements may have used any of our builds. Put on one zero, their energies agreed within 0.13 meV per atom in nine of ten, but about one magnetic run in fifty ended in another state."}, "notes": ["A learned potential took the relaxation's first steps, and DFT finished it. No distortion of lower symmetry was looked for, except any that an order of spins or orbitals brings, so the crystal may be unstable against one.", "The values with spin–orbit coupling rest on a further run, with no atom moved and the spins started along c. All the others leave it out.", "The hull is built from a list of measured and predicted phases of these elements, in the same method. Most of those were relaxed by a learned potential and then loosely by DFT, which in a few left the potential's cell as it was.", "The states at the Fermi level are averaged over about 0.1 eV.", "A label such as La1 counts that element's sites, in the structure's order.", "The formation energy is relative to double hcp La, hcp Zn and grey Sn.", "Our list of phases has no other structure of this formula, so none was compared.", "r²SCAN puts grey tin, the reference for Sn, about 0.1 eV per atom too far below white tin, the metal (against the real difference in Mehl et al., arXiv:2010.07168). So a metal's formation energy can be about 0.1 eV too high for each Sn atom, as our fit to measured intermetallics also finds, with a wide scatter. That changes its energy above the hull only where elemental Sn is a competing phase.", "r²SCAN can give a metal moments that are too large, or that the real one lacks, and can choose the wrong order."], "caution": "Some of these results are doubtful; see the notes after them.", "structure": {"cell": {"a": 12.839, "b": 4.617, "c": 12.556}, "sites": [["La", "4c", 0.0533, 0.25, 0.1203], ["La", "4c", 0.2035, 0.25, 0.8013], ["La", "4c", 0.3752, 0.25, 0.0659], ["Zn", "4c", 0.146, 0.25, 0.3487], ["Sn", "4c", 0.3035, 0.25, 0.5013], ["Sn", "4c", 0.4729, 0.25, 0.8207]], "relaxed_in": "r²SCAN", "before_relaxation": {"source": "a calculated one from the Alexandria database", "space_group": "Pnma", "cell": {"a": 12.871, "b": 4.639, "c": 12.403}, "sites": [["La", "4c", 0.0528, 0.25, 0.1187], ["La", "4c", 0.2081, 0.25, 0.7985], ["La", "4c", 0.3753, 0.25, 0.0652], ["Zn", "4c", 0.1421, 0.25, 0.352], ["Sn", "4c", 0.3043, 0.25, 0.502], ["Sn", "4c", 0.4766, 0.25, 0.8166]]}}, "values": {"formation_energy_eV_per_atom": -0.775, "energy_above_hull_meV_per_atom": 34, "cohesive_energy_eV_per_atom": 4.07, "band_gap_eV": 0.0, "states_at_fermi_level_per_eV_per_atom": 0.38, "unenhanced_sommerfeld_coefficient_mJ_per_K2_per_mol_of_atoms": 0.91, "density_g_per_cm3": 6.42, "volume_Å3_per_atom": 31.02, "magnetic_order": "ferromagnetic", "kind_of_order_is_decided_in_this_method": false, "net_moment_μB_per_formula_unit": 1.04, "formation_energy_with_spin_orbit_eV_per_atom": -0.778, "band_gap_with_spin_orbit_eV": 0.0, "states_at_fermi_level_with_spin_orbit_per_eV_per_atom": 0.39, "dimensions_of_bonding": 3, "is_polar": false, "nearest_neighbours_Å": {"Zn–Sn": 2.79, "La–Zn": 3.07, "La–Sn": 3.31}, "neighbours": {"La1": "1 Zn at 3.10 Å and 5 Sn (2 at 3.31, 2 at 3.43 and 1 at 3.55 Å)", "La2": "2 Zn at 3.07 Å, 5 Sn (4 at 3.33 to 3.47 and 1 at 3.98 Å) and 3 La (2 at 3.88 and 1 at 3.99 Å)", "La3": "5 Sn (1 at 3.33, 2 at 3.34 and 2 at 3.35 Å), 3 Zn (2 at 3.58 and 1 at 3.64 Å) and 3 La (2 at 3.88 and 1 at 3.99 Å)", "Zn": "3 Sn at 2.79 Å and 6 La (3 at 3.07 to 3.10 and 3 at 3.58 to 3.64 Å)", "Sn1": "1 Zn at 2.79 Å and 8 La (7 at 3.31 to 3.55 and 1 at 3.98 Å)", "Sn2": "2 Zn at 2.79 Å (112° apart) and 7 La at 3.33 to 3.47 Å"}, "lowest_mixture_of_other_formulas": [{"formula": "La4Sn3", "space_group": "I-43d", "share_of_atoms": 0.778, "formation_energy_eV_per_atom": -0.931, "structure_is_by_analogy": true}, {"formula": "LaZn4", "space_group": "Cmcm", "share_of_atoms": 0.139, "formation_energy_eV_per_atom": -0.372, "structure_is_from": "the Materials Project"}, {"formula": "LaZn2", "space_group": "Imma", "share_of_atoms": 0.083, "formation_energy_eV_per_atom": -0.4, "structure_is_from": "the Materials Project"}], "energy_above_that_mixture_meV_per_atom": 34}, "notes_on_the_results": {"notes": ["The relaxed crystal is itself among the listed phases, one from Alexandria.", "The magnetic order is undecided, since the lowest states are too close to rank with confidence."]}, "run_times": {"relaxation_and_ground_state": ["The learned potential PET-MAD, first guess at the structure, which DFT may not use (24 atoms): 10 s on 4 vCPUs (AMD EPYC).", "r²SCAN single point, 2 runs (24 atoms): 37 s (40 k-points, light settings) and 97 s (12 k-points, spin-polarised) on 4 vCPUs (Intel Xeon).", "r²SCAN single point, 14 runs (spin-polarised): from 30 s (24 atoms, 48 k-points, light settings) to 7.4 min (48 atoms, 56 k-points) on 16 vCPUs, summing to 22 min.", "r²SCAN relaxation (24 atoms, 72 k-points, spin-polarised, 5 steps): 51 s on 16 vCPUs (AMD EPYC).", "r²SCAN single point with band energies (24 atoms, 112 k-points, bands at 81 k-points, spin-polarised): 99 s on 16 vCPUs (AMD EPYC).", "r²SCAN single point with density of states (24 atoms, 32 k-points, 256-point k-mesh for the density of states, spin-polarised): 48 s on 16 vCPUs (AMD EPYC).", "r²SCAN+SOC single point with density of states (24 atoms, 32 k-points, 256-point k-mesh for the density of states): 3.0 min on 16 vCPUs (AMD EPYC).", "Together these used 7.7 vCPU-hours."]}}